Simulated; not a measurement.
{"formula": "Cs2PtI2Br4", "space_group": "I4/mmm", "property": "relaxed structure and formation energy", "method": {"name": "r²SCAN+rVV10", "program": "dft"}, "notes": ["A learned potential took the relaxation's first steps, and DFT finished it. No distortion of lower symmetry was looked for, except any that an order of spins or orbitals brings, so the crystal may be unstable against one.", "The values with spin–orbit coupling rest on a further run, with no atom moved. All the others leave it out.", "The hull is built from a list of measured and predicted phases of these elements, in the same method. Most of those were relaxed by a learned potential and then loosely by DFT, which in a few left the potential's cell as it was.", "In our tests the cohesive energies of 22 transition metals missed by 0.4 eV per atom on average, and a compound carries its elements' errors in proportion.", "The formation energy is relative to bcc Cs, fcc Pt, solid I₂ and solid Br₂.", "Our list of phases has no other structure of this formula, so none was compared.", "With spin–orbit coupling a gap in r²SCAN+rVV10 is usually too narrow, so it needn't be nearer the real one than the gap without."], "caution": "Some of these results are doubtful; see the notes after them.", "structure": {"cell": {"a": 7.903, "c": 10.229}, "sites": [["Cs", "4d", 0, 0.5, 0.25], ["Pt", "2a", 0, 0, 0], ["I", "4e", 0, 0, 0.2627], ["Br", "8h", 0.2231, 0.2231, 0]], "relaxed_in": "r²SCAN+rVV10", "before_relaxation": {"source": "a calculated one from the Alexandria database", "space_group": "I4/mmm", "cell": {"a": 8.145, "c": 10.811}, "sites": [["Cs", "4d", 0, 0.5, 0.25], ["Pt", "2a", 0, 0, 0], ["I", "4e", 0, 0, 0.2505], ["Br", "8h", 0.2185, 0.2185, 0]]}}, "values": {"formation_energy_eV_per_atom": -1.141, "energy_above_hull_meV_per_atom": 5, "cohesive_energy_eV_per_atom": 2.98, "band_gap_eV": 0.79, "gap_is_direct": false, "least_direct_gap_eV": 0.91, "density_g_per_cm3": 5.38, "volume_Å3_per_atom": 35.5, "magnetic_order": "none", "formation_energy_with_spin_orbit_eV_per_atom": -1.135, "band_gap_with_spin_orbit_eV": 0.62, "least_direct_gap_with_spin_orbit_eV": 0.92, "dimensions_of_bonding": 3, "is_polar": false, "nearest_neighbours_Å": {"Pt–Br": 2.49, "Pt–I": 2.69, "Cs–Br": 3.8}, "neighbours": {"Cs": "8 Br at 3.80 Å and 4 I at 3.95 Å [CsBr₈I₄ cuboctahedron]", "Pt": "4 Br at 2.49 Å and 2 I at 2.69 Å [PtBr₄I₂ octahedron]", "I": "1 Pt at 2.69 Å and 4 Cs at 3.95 Å", "Br": "1 Pt at 2.49 Å and 4 Cs at 3.80 Å"}, "lowest_mixture_of_other_formulas": [{"formula": "Cs2PtBr6", "space_group": "Fm-3m", "share_of_atoms": 0.667, "formation_energy_eV_per_atom": -1.235, "structure_is_from": "the Materials Project"}, {"formula": "Cs2PtI6", "space_group": "Fm-3m", "share_of_atoms": 0.333, "formation_energy_eV_per_atom": -0.971, "structure_is_from": "the Materials Project"}], "energy_above_that_mixture_meV_per_atom": 5}, "notes_on_the_results": {"notes": ["No moments survive from a start with parallel spins.", "The band gap is indirect, from Γ to the zone-boundary point k = (0, 0, 1). The least direct gap lies at the zone-boundary point k = (0.5, 0.5, 0). Here k is in the reciprocal axes of the conventional cell.", "In our tests on compounds of Rh, Ir, Pd, Pt or Au with oxygen or a halogen, so narrow a gap in r²SCAN+rVV10 was typically 45 to 65% narrower than HSE06's, which may itself be too wide."], "on_the_method": {"known_error": "On compounds with a large volume per atom in our tests, it missed measured formation enthalpies by 0.06 eV per atom and volumes by 1.7% on average. Its competing phases and elements may have used any of our builds. Put on one zero, their energies agreed within 0.13 meV per atom in nine of ten, but about one magnetic run in fifty ended in another state."}}, "run_times": {"relaxation_and_ground_state": ["The learned potential PET-MAD, first guess at the structure, which DFT may not use (9 atoms): 10 s on 4 vCPUs (Intel Xeon).", "r²SCAN+rVV10 single point, 2 runs (9 atoms): 10 s (75 k-points) and 17 s (3×3×3 k-mesh, spin-polarised) on 4 vCPUs (Intel Xeon).", "r²SCAN+rVV10 relaxation (9 atoms, 3×3×3 k-mesh, 8 steps): 37 s on 4 vCPUs (Intel Xeon).", "r²SCAN+rVV10 relaxation (9 atoms, 5×5×5 k-mesh, 2 steps): 4 s on 16 vCPUs (AMD EPYC).", "r²SCAN+rVV10 single point with band energies (9 atoms, 75 k-points, bands at 60 k-points): 5 s on 16 vCPUs (AMD EPYC).", "r²SCAN+rVV10 single point with band energies, 2 runs (9 atoms, 75 k-points): 26 s (bands at 24 k-points) and 35 s (bands at 30 k-points) on 4 vCPUs (Intel Xeon).", "r²SCAN+rVV10+SOC single point with band energies, 2 runs (9 atoms, 75 k-points): 7 s (bands at 9 k-points) and 29 s (with a search for the band edges over many further k-points) on 16 vCPUs (AMD EPYC).", "Together these used 21 vCPU-minutes."]}}